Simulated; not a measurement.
{"formula": "SrZnAsO", "space_group": "P-3m1", "property": "orbital make-up of the electronic states", "method": {"name": "r²SCAN, with Löwdin's projections of the states", "program": "our DFT code", "known_error": "In our tests on 61 crystals, our DFT code and VASP agreed within 0.05 eV on a centre and 1 point on a share nine times in ten, but another choice of orbitals often changes a share by 10 to 60% of itself, and typically moves a centre by 0.1 eV, or by 0.3 for an early metal's d and 0.7 for a metal's p."}, "notes": ["Our DFT code projects the states on free atoms' orbitals, made orthogonal by Löwdin's method, and our own script averages over energy, so counts and shares are approximate.", "A shell's centre is the mean energy of the middle 80% of its filled states, over all its element's atoms, and its marks are the means around their 10% and 90% points. Its count includes its share of the bonds, so a formally empty shell has one too.", "What a shell has below the lowest energy that is counted, as in the 2s bands of N, O and F, is left out, so its count can be short.", "In our tests against measurement (in arXiv:1505.05245 and arXiv:2007.11150), r²SCAN put the d states of Zn and Cd 1.6 to 3.2 eV too high.", "Energies are from the valence-band top, and states are counted down to −12 eV, or −17 for Zn 3d and As 4s. A shell may have gaps between its marks, so its centre is a mean and needn't be a level. Weight in a distant band can pull a mark far out, and the centre too.", "The shares of the highest filled and the lowest empty state are means over any states that are degenerate with them. Those within 0.3 eV can differ, since a flatter band nearby can outweigh that state.", "The empty d shell of Sr is projected on for the shares, and not for the counts.", "The d shell of Sr is wide enough to take in part of the neighbours' states, so its weight in the filled states can be too high.", "The remaining notes are on the crystal's structure and ground state.", "The gap of an oxide of Zn, Cd, In or tetravalent Sn in r²SCAN is often half the real one."], "caution": "Some of these results are doubtful; see the notes after them.", "structure": {"cell": {"a": 4.259, "c": 10.001}, "sites": [["Sr", "2d", "1/3", "2/3", 0.1316], ["Zn", "2d", "1/3", "2/3", 0.6728], ["As", "2c", 0, 0, 0.3779], ["O", "2d", "1/3", "2/3", 0.8837]], "relaxed_in": "r²SCAN", "starting_structure": "a calculated one from the Alexandria database"}, "values": {"filled_shells": {"Zn 3d": {"electrons_per_atom": 10.0, "centre_eV": -7.47, "lower_mark_eV": -7.6, "upper_mark_eV": -7.1}, "As 4s": {"electrons_per_atom": 1.7, "centre_eV": -11.49, "lower_mark_eV": -13.0, "upper_mark_eV": -7.2}, "As 4p": {"electrons_per_atom": 4.2, "centre_eV": -3.3, "lower_mark_eV": -6.3, "upper_mark_eV": -1.3}, "O 2p": {"electrons_per_atom": 5.4, "centre_eV": -3.53, "lower_mark_eV": -5.0, "upper_mark_eV": -2.6}}, "shares_within_0.3_eV_of_the_valence_band_top_percent": {"As 4p": 82, "O 2p": 4, "Zn 3d": 4, "Sr 4d": 3, "the rest": 8}, "shares_within_0.3_eV_of_the_conduction_band_bottom_percent": {"As 4p": 21, "As 4s": 16, "Sr 4d": 9, "O 2p": 2, "the rest": 52}, "shares_of_the_highest_filled_state_percent": {"As 4p": 84, "Zn 3d": 4, "O 2p": 3, "Sr 4d": 1, "the rest": 8}, "shares_of_the_lowest_empty_state_percent": {"As 4s": 24, "Sr 4d": 16, "As 4p": 5, "O 2p": 1, "the rest": 53}}, "ground_state": {"method": "r²SCAN", "program": "our DFT code", "energy_above_hull_meV_per_atom": 23, "magnetic_order": "none"}, "notes_on_the_results": {"notes": ["The rest of the states lies in shells that aren't named, such as most elements' outer s, or in no orbital, as between the atoms. At the conduction-band bottom it is so large that the named shells are a poor description. Most metals' empty p shells aren't projected on, so their neighbours' counts and shares take in part of that weight."]}, "run_times": {"this_property": ["Our DFT code, r²SCAN single point with density of states, 2 runs (8 atoms, 192 k-points, 1,350-point k-mesh for the density of states): 10 to 11 s each on 16 vCPUs (AMD EPYC).", "Of these, the runs added for the analysis of the shells (methods run: r²SCAN) used 2.9 vCPU-minutes.", "Of these, the runs added for the analysis of the band edges (methods run: r²SCAN) used 2.7 vCPU-minutes.", "A calculation may also rest on runs that weren't added for it."]}}